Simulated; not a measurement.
{"formula": "HfTiCSe", "space_group": "P-3m1", "property": "Bader charges", "method": {"name": "r²SCAN, with Bader's analysis of the density", "program": "our DFT code", "known_error": "In our tests on over 100 crystals, our DFT code's and VASP's mean charges of an element differed by 0.01 e in the median, and by about 0.3 e at most, in perchlorates, where our DFT code's match a calculation with all the electrons."}, "notes": ["Sites are numbered by element in the order of the structure's list, and are given only where an element's atoms differ by 0.05 e or more.", "A Bader charge is not an oxidation state: in a salt it's usually smaller, and in an alloy it also counts how the atoms share the space.", "Our own script averages the atoms' charges, and gives any maximum of the density on a bond between two like atoms of a non-metal or metalloid to those atoms.", "Electrons between the atoms, as in an electride, count as an atom's unless the density has a maximum there.", "The values leave out spin–orbit coupling."], "values": {"mean_charges_e": {"Hf": 1.83, "Ti": 1.6, "C": -2.17, "Se": -1.25}, "charges_of_unlike_sites_e": {"C1": -2.28, "C2": -2.07}, "mean_basin_volumes_Å3": {"Hf": 12.3, "Ti": 9.4, "C": 14.5, "Se": 22.5}}, "structure": {"cell": {"a": 3.361, "c": 12}, "sites": [["Hf", "2d", "1/3", "2/3", 0.1005], ["Ti", "2d", "1/3", "2/3", 0.4127], ["C", "1a", 0, 0, 0], ["C", "1b", 0, 0, 0.5], ["Se", "2d", "1/3", "2/3", 0.7389]], "relaxed_in": "r²SCAN", "starting_structure": "a calculated one from the Open Quantum Materials Database"}, "ground_state": {"method": "r²SCAN", "program": "our DFT code", "energy_above_hull_meV_per_atom": 13, "magnetic_order": "none"}, "run_times": {"this_property": ["Our DFT code, r²SCAN single point with Bader charges (8 atoms, 972 k-points): 28 s on 4 vCPUs (AMD EPYC)."]}}